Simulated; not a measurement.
{"formula": "ScMg2Au", "space_group": "F-43m", "property": "Bader charges", "method": {"name": "r²SCAN, with Bader's analysis of the density", "program": "our DFT code", "known_error": "In our tests on over 100 crystals, our DFT code's and VASP's mean charges of an element differed by 0.01 e in the median, and by about 0.3 e at most, in perchlorates, where our DFT code's match a calculation with all the electrons."}, "notes": ["Sites are numbered by element in the order of the structure's list, and are given only where an element's atoms differ by 0.05 e or more.", "A Bader charge is not an oxidation state: in a salt it's usually smaller, and in an alloy it also counts how the atoms share the space.", "Our own script averages the atoms' charges, and gives any maximum of the density on a bond between two like atoms of a non-metal or metalloid to those atoms.", "Electrons between the atoms, as in an electride, count as an atom's unless the density has a maximum there.", "The values leave out spin–orbit coupling."], "values": {"mean_charges_e": {"Sc": 1.38, "Mg": 1.27, "Au": -3.93}, "charges_of_unlike_sites_e": {"Mg1": 1.52, "Mg2": 1.03}, "mean_basin_volumes_Å3": {"Sc": 12.9, "Mg": 8.4, "Au": 46.9}}, "structure": {"cell": {"a": 6.742}, "sites": [["Sc", "4a", 0, 0, 0], ["Mg", "4b", 0.5, 0.5, 0.5], ["Mg", "4c", 0.25, 0.25, 0.25], ["Au", "4d", 0.75, 0.75, 0.75]], "relaxed_in": "r²SCAN", "starting_structure": "a calculated one from the Open Quantum Materials Database"}, "ground_state": {"method": "r²SCAN", "program": "our DFT code", "energy_above_hull_meV_per_atom": 52, "magnetic_order": "none"}, "run_times": {"this_property": ["Our DFT code, r²SCAN single point with Bader charges (4 atoms, 14×14×14 k-mesh): 14 s on 4 vCPUs (AMD EPYC)."]}}